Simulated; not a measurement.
{"formula": "Cs2AgBiCl6", "space_group": "Fm-3m", "property": "an insulator's quasiparticle gap, as photoemission measures it", "method": {"name": "G₀W₀, starting from the crystal as relaxed in r²SCAN+rVV10", "program": "dft", "settings": {"start": "PBE"}, "as_run": ["G₀W₀ from PBE, by the DFT code, on the structure that r²SCAN+rVV10 relaxed in the DFT code, with the screening's full dependence on frequency and without spin–orbit coupling or phonons."], "by_quantity": ["band gap, least direct gap: G₀W₀ from PBE"], "in_general": "One step of many-body perturbation theory corrects a starting functional's band edges for screened exchange and correlation. Excitons, phonons and spin–orbit coupling, which usually lower absorption edges, are left out. Started from r²SCAN it averaged 0.1 eV above 24 simple solids' measured gaps, and started from HSE06 0.3, scattering by 0.2. Those tests extrapolated the basis, where this calculation takes the DFT code's correction for it, and their errors needn't hold where compact d or f levels form a band edge. The DFT code calculates the quasiparticle levels. Our own scripts extrapolate them in k-points, apply the DFT code's correction for the incomplete basis, interpolate the corrections onto the crystal's denser bands, and for heavy atoms may estimate spin–orbit coupling from its effect in r²SCAN.", "caveats": ["One step of GW depends on its start. From PBE it usually leaves gaps too narrow, most with shallow filled d levels, or where it more than doubles PBE's gap."]}, "notes": ["G₀W₀ from PBE, by the DFT code, on the structure that r²SCAN+rVV10 relaxed in the DFT code, with the screening's full dependence on frequency and without spin–orbit coupling or phonons."], "caution": "Some of these results are doubtful; see the notes after them.", "values": {"band_gap_by_G₀W₀_from_PBE_in_eV": 3.41, "least_direct_gap_by_G₀W₀_from_PBE_in_eV": 4.43, "excess_of_the_least_direct_gap_over_the_band_gap_by_G₀W₀_from_PBE_in_eV": 1.02}, "structure": {"cell": {"a": 10.719}, "sites": [["Cs", "8c", 0.25, 0.25, 0.25], ["Ag", "4a", 0, 0, 0], ["Bi", "4b", 0.5, 0.5, 0.5], ["Cl", "24e", 0.2486, 0, 0]], "relaxed_in": "r²SCAN+rVV10", "starting_structure": "a measured one from the Crystallography Open Database"}, "notes_on_the_results": {"notes": ["Band gap by G₀W₀: 3.41 eV, indirect, from X to L. The least direct gap is 4.43 eV, at a point near k = (0.78, 0.44, 0.22). Here k is in the reciprocal axes of the conventional cell.", "In PBE, G₀W₀'s two edge states lie 1.73 eV apart. The quasiparticles' weights Z are 0.76 at the top and 0.79 at the bottom.", "Convergence: 16 k-points, with the screening and the empty bands cut off at 100 eV, give an unconverged 2.92 eV between the final edge states. Extrapolating the mesh, from 8 and 16 points, changes that by +0.02 eV. The DFT code's own correction for the incomplete basis, taken from two further runs on that finer mesh, one without it and one with it and with the program's own choice of bands and screening cutoff, changes those states' separation by +0.47 eV. An edge lies between the mesh's points, where the correction is interpolated. The numerical error is about ±0.25 eV, mostly from the basis. That error's share from the basis isn't measured for this crystal, but is taken as 40% of the correction, and at least 0.25 eV.", "The compact d levels of Ag converge very slowly with the basis in GW, so where they form a band edge, the gap rests on the DFT code's correction for that basis, and may be off by a few tenths of an eV. Spin–orbit coupling narrows r²SCAN's gap by 0.44 eV."], "on_the_method": {"caveats": ["The compact d levels of Ag converge very slowly with the basis in GW, so where they form a band edge, the gap rests on the DFT code's correction for that basis, and may be off by a few tenths of an eV.", "An edge lies between the mesh's points, where the correction is interpolated. The numerical error is about ±0.25 eV, mostly from the basis. That error's share from the basis isn't measured for this crystal, but is taken as 40% of the correction, and at least 0.25 eV."], "uncertainty_of_the_calculation": {"band gap": "0.25 eV"}}}, "run_times": {"this_calculation": ["G₀W₀@PBE quasiparticle energies with their ground state, 2 runs (10 atoms, 746 bands, 100 eV screening cutoff): 75 s (2×2×2 k-mesh) and 82 s (16 k-points) on 4 vCPUs (Intel Xeon).", "G₀W₀@PBE quasiparticle energies without the basis correction, with their ground state (10 atoms, 16 k-points, 746 bands, 100 eV screening cutoff): 71 s on 4 vCPUs (Intel Xeon).", "G₀W₀@PBE quasiparticle energies with the basis correction, with their ground state (10 atoms, 16 k-points, 420 bands, 101 eV screening cutoff): 64 s on 4 vCPUs (Intel Xeon).", "r²SCAN+rVV10 single point with band energies (10 atoms, 3×3×3 k-mesh, bands at 1 k-point): 6 s on 4 vCPUs (AMD EPYC).", "r²SCAN single point, 2 runs (10 atoms): 3 s (3×3×3 k-mesh) and 4 s (5×5×5 k-mesh) on 4 vCPUs (AMD EPYC).", "r²SCAN single point with band energies, 3 runs (10 atoms, 3×3×3 k-mesh): from 5 s (bands at 22 k-points) to 7 s (bands at 14 k-points) on 4 vCPUs, summing to 17 s.", "r²SCAN+SOC single point with band energies (10 atoms, 3×3×3 k-mesh, with a search for the band edges over many further k-points): 39 s on 16 vCPUs (AMD EPYC).", "Together these used 32 vCPU-minutes."]}}